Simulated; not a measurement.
{"formula": "NiRhAl2", "space_group": "P4/mmm", "property": "optical response and colour of a metal", "method": {"name": "r²SCAN", "program": "dft", "known_error": "In our tests on 21 metals, its reflectance near 633 nm missed the measured one by 4 percentage points in the median, but by 19 to 28 in copper, TiN and AuAl₂, and in an earlier test by 38 in VN."}, "notes": ["The spectrum is that of independent particles, without local fields or spin–orbit coupling. The free electrons' damping isn't calculated, but taken as 0.1 eV. The transitions between bands are smeared by 0.1 eV, and their lifetimes, which would smooth peaks and dips, are left out.", "A reflectance is a flat surface's at normal incidence, and the colour is that of its mirror reflection in daylight. They and ε are means over polarisations. The film is free-standing and has that mean ε, and the sunlight is AM1.5G. The sphere is far smaller than the wavelength, and a value for a range is a mean over photon energy.", "The lowest plasmon is taken as the first energy at which ε₁ rises through zero with an ε₂ under 2, or under 5 if that zero is sharp. The strongest peak of energy loss can lie far higher. Over 8 eV ε₁ often grazes zero, so the plasmon can be many eV wide, and another zero could have counted. Its energy hasn't been tested against measurement."], "caution": "The crystal's structure or ground state is in some doubt; see the notes after the results.", "values": {"unscreened_plasma_energy_of_free_electrons_eV": 6.07, "least_unscreened_plasma_energy_over_polarisations_eV": 4.71, "polarisation_of_plasmon_and_onset": "across c", "lowest_plasmon_eV": 20.07, "interband_onset_eV": null, "reflectance_percent": {"450 nm": 37, "550 nm": 38, "633 nm": 48, "650 nm": 51}, "permittivity_at_633_nm": {"ε1": -2.8, "ε2": 8.5}, "interband_ε2": {"0.5 eV": 48, "0.75 eV": 22, "1 eV": 12, "1.25 eV": 13, "1.5 eV": 9.7, "2 eV": 7.8, "3 eV": 9.6, "5 eV": 5.6}, "plasmonic_quality_−ε1/ε2_at_633_nm": 0.33, "colour_CIELAB": {"L*": 69, "a*": 6, "b*": 3, "C*": 6}, "sunlight_absorbed_by_an_opaque_piece_percent": 40, "daylight_through_a_10_nm_film_percent": 45, "width_of_hyperbolic_range_eV": 0.0, "absorption_of_a_small_sphere_in_water_um2_per_um3": {"400 to 700 nm": 24, "700 to 1350 nm": 7.2}, "mean_interband_ε2_from_800_to_2500_nm": 19}, "structure": {"cell": {"a": 4.171, "c": 2.899}, "sites": [["Ni", "1a", 0, 0, 0], ["Rh", "1c", 0.5, 0.5, 0], ["Al", "2e", 0, 0.5, 0.5]], "relaxed_in": "r²SCAN", "starting_structure": "a calculated one from the Alexandria database"}, "ground_state": {"method": "r²SCAN", "program": "dft", "energy_above_hull_meV_per_atom": 48, "magnetic_order": "none"}, "notes_on_the_results": {"notes": ["The free electrons' plasma energy is 6.07 eV (6.6 across c and 4.7 along c). The plasmon is given for light polarised across c, where the crystal conducts best. That polarisation's ε₁ first rises through zero at 2.20 eV, but with an ε₂ of 8.0 that is too damped to count as a plasmon. The lowest zero that is sharp, or has little loss, is the plasmon at 20.07 eV.", "Up to 8 eV, the mean ε₂ of the transitions between bands has local peaks of 9.6 at 3.0 eV and 10 at 5.7 eV. For light polarised across c, the ε₂ of the transitions between bands is already over 1 at 0.3 eV, the lowest energy that is looked at, so no onset is given. A clear window, in which it stays under 1 just above the plasmon, is looked for only where the plasmon lies under 5 eV.", "Between 0.5 and 5 eV, a small sphere of it in water absorbs with its most prominent peak at 3.96 eV, where its cross-section for each volume is 45 μm² per μm³ and ε is 0.61 + 6.9i for the polarisation that absorbs most. The sphere's plasmon needs ε₁ near −3.5 and a small ε₂.", "From 3.31 eV to 3.47 eV, ε₁ is negative for one polarisation and positive for another, and that is the widest of several such stretches. But to count as hyperbolic it has to be larger in size than ε₂ in both, and no such range is 0.05 eV wide. Within that stretch it comes nearest at 3.40 eV, where ε is −0.18 + 9.0i across c and 3.6 + 8.9i along c.", "The remaining notes are on the crystal's structure and ground state.", "Another structure of this formula, one built by analogy with a form of CoNiAl₂, in space group P4/mmm too but with its atoms arranged differently, lies 24 meV per atom below the crystal."]}, "run_times": {"this_property": ["r²SCAN single point with independent-particle optics (4 atoms, 1,152 k-points, 576-point k-mesh for the optics, 49 bands, k·p interpolation between the k-points): 44 s on 4 vCPUs (AMD EPYC)."]}}